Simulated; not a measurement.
{"material": "amorphous Ta₆₀Nb₂₃La₁₇ oxide", "nominal_atomic_percent": {"La": 5.11, "Nb": 6.91, "O": 69.97, "Ta": 18.02}, "how_its_cells_were_made": "The learned potential PET-MAD-S 1.6 cooled 6 melts of about 100 atoms (starting temperature 3900 to 4400 K) at 85 to 98 K/ps, with its pressure corrected to DFT's, to 45% of their starting temperature, and then to 300 K in a few ps. VASP, in r²SCAN+rVV10 without spin, then relaxed each glass's atoms and volume at 0 K. Springs kept the hot anions from pairing. So fast a quench leaves more disorder than a real glass has, and the composition may really crystallise or unmix.", "cells": 6, "density": {"method": "The volume that VASP's r²SCAN+rVV10 gave after the learned potential's quench.", "known_error": "It was 4% from the measured density (root mean square) in 45 oxide glasses and dense films.", "g_per_cm3": 6.58}, "thermal_conductivity": {"method": "Calculated by the harmonic theory of Allen and Feldman, in r²SCAN+rVV10 without spin, by our plane-wave PAW DFT code. That relaxed each cell's atoms again at its volume, to 0.003 eV/Å, and found its force constants by perturbation theory, at 500 eV and Γ. They were interpolated to 4×4×4 wavevectors, with the long-ranged forces of the Born charges. A mode's diffusivity sums its couplings to the others by the heat flux, and we gave that sum's delta function a Gaussian's standard deviation of 1 to 1.1 meV, which is four spacings of the lower half of the modes. The modes have Bose–Einstein statistics, and the structure is frozen at every temperature. Anharmonicity, the long free paths of sound waves, any electrons' heat and a film's interfaces are left out.", "known_error": "It usually reads low, and it failed its check on films. For about 55 bulk oxide glasses at room temperature, it gave a median 0.8 of the measured value, and 0.65 to 1.1 for eight in ten. About a quarter of those were measured as diffusivities, which we multiplied by our own heat capacities. For 19 oxide and nitride films the median was 0.8 too, but that range was 0.5 to 1.6, and it predicted the changes between one laboratory's films no better than assuming none. In–Zn and In–Ga–Zn oxides read 0.45 to 0.75, and no oxide of Hf or Zr could be checked. Other temperatures are nearly unchecked, and the cold values can be much lower still, as Si₃N₄'s was at 100 K.", "numerical_tests": "In tests on three to fourteen oxide cells each, other k-points, a higher cutoff or HSE06 moved the value at 300 K by under 2%. Twice the atoms moved Al₂O₃'s by 2%, and SiO₂'s by −1 ± 8%. VASP's force constants, with our own sum, agreed within 3% in two cells.", "cautions": ["Some of these results are doubtful; see the notes after them."], "at_300_k_w_per_m_k": 0.653, "its_standard_error_over_the_cells": 0.01, "by_cell_at_300_k_w_per_m_k": {"1": 0.677, "2": 0.649, "3": 0.622, "4": 0.659, "5": 0.628, "6": 0.681}, "thermal_diffusivity_at_300_k_mm2_per_s": 0.303, "by_temperature_w_per_m_k": {"100 K": 0.35, "150 K": 0.466, "200 K": 0.548, "250 K": 0.608, "300 K": 0.653, "400 K": 0.711, "500 K": 0.746, "600 K": 0.767}, "notes_on_the_results": {"cautions": ["In cell 4, some interpolated modes away from Γ are imaginary, and are left out."]}}, "minimum_thermal_conductivity": {"method": "Cahill and Pohl's formula, for comparison, with the speeds of sound from Voigt's averages of VASP's r²SCAN+rVV10 elastic constants. For those a learned potential proposed how the ions follow a strain.", "known_error": "For about 75 oxides and nitrides, the value at 300 K was a median 1.0 times the measured one, and 0.7 to 1.6 for eight in ten. Such cells' Young's moduli average about a fifth under the measured ones, so the speeds are probably a tenth low.", "longitudinal_and_transverse_speeds_km_per_s": [4.0, 2.18], "at_300_k_w_per_m_k": 0.73, "at_high_temperature_w_per_m_k": 0.79}, "thermodynamics": {"method": "Our harmonic sums over the same r²SCAN+rVV10 modes of our DFT code, at constant volume.", "known_error": "They weren't checked against measurements. They leave out anharmonicity, expansion, the glass transition and the configurational entropy.", "heat_capacity_j_per_g_k": {"100 K": 0.147, "150 K": 0.212, "200 K": 0.262, "250 K": 0.299, "300 K": 0.327, "400 K": 0.364, "500 K": 0.386, "600 K": 0.399}, "vibrational_entropy_at_300_k_j_per_k_and_mole_of_atoms": 21.2, "zero_point_energy_mev_per_atom": 69.0}, "vibrations": {"method": "Our sums over the same harmonic r²SCAN+rVV10 modes and Allen–Feldman diffusivities of our DFT code, with the cells pooled. A participation ratio is 1 where all atoms share a mode's energy equally.", "known_error": "They weren't checked against measurements. In four cells of various glasses, VASP's wavenumbers agreed within about 5 cm⁻¹ (root mean square). So small a cell describes the lowest band poorly, and overstates a localised mode's participation ratio.", "columns": ["per cent of the modes", "their mean diffusivity in mm²/s", "per cent of the conductivity at 300 K", "their mean participation ratio at Γ", "per cent of the infrared intensity at Γ, by the Born charges of every cell"], "by_wavenumber_per_cm": {"0 to 100": [12.2, 0.48, 25.5, 0.25, 1.1], "100 to 200": [18.4, 0.318, 24.7, 0.36, 5.8], "200 to 300": [16.5, 0.286, 18.3, 0.4, 13.2], "300 to 400": [14.4, 0.265, 13.4, 0.35, 13.0], "400 to 500": [11.1, 0.191, 6.5, 0.24, 12.1], "500 to 600": [7.0, 0.176, 3.1, 0.15, 16.0], "600 to 700": [8.1, 0.241, 4.0, 0.2, 22.4], "700 to 800": [4.3, 0.307, 2.2, 0.2, 10.1], "800 to 900": [4.4, 0.305, 1.7, 0.2, 4.2], "900 to 1000": [3.6, 0.149, 0.6, 0.13, 2.1], "1000 to 1100": [0.1, 0.017, 0.0, 0.02, 0.0]}}, "dielectric_response": {"method": "Perturbation theory in r²SCAN+rVV10 by our DFT code, on a shifted 2×2×2 mesh, with the ions' part from the harmonic modes at Γ. One soft mode can dominate that part in a cell, so these are medians over every cell.", "known_error": "These weren't themselves checked against measurements. In 356 oxide cells both constants were a median 2% above those of a method in VASP, whose static constant erred by about 25% against measured oxides. That one was 1.6 to 1.8 times too high for five of nine films with much La or Zr, and only 0.4 to 0.6 of the four highest measured constants, those of Nb₂O₅, SrTa₂O₆, LaLuO₃ and a bismuth borate.", "electronic_dielectric_constant": 4.22, "static_dielectric_constant": 21.3, "mean_born_charges_e": {"La": 4.58, "Nb": 5.89, "O": -2.46, "Ta": 6.04}}, "run_times": ["r²SCAN+rVV10 relaxation, perturbation theory with a field and Allen–Feldman sums in our DFT code, 6 runs (100 atoms): 613 to 674 s each on 16 vCPUs (AMD EPYC)."]}